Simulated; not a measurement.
{"formula": "Ba5SrS6", "space_group": "C2/m", "property": "dielectric response", "method": {"name": "r²SCAN perturbation theory for the field, and r²SCAN+rVV10 finite displacements for the vibrations, at 0 K", "program": "dft", "known_error": "In our tests against measurements, in r²SCAN, electronic permittivities of main-group and closed-shell compounds were typically 4% too high (65 crystals), and static ones under 20 were 4% off (85, mostly measured at room temperature)."}, "notes": ["The indices and the reflectance, at normal incidence, hold well below the gap and above the vibrations, and the polarisability is by Clausius and Mossotti's relation. A single permittivity is a mean over directions, and the single index and the reflectance follow from the mean electronic permittivity. The principal indices are listed lowest first, and the birefringence is their spread.", "Tensors have x along a and y in the plane of a and b, and a Born tensor is that of the atom at its site's listed position, with a row for each direction of the field. An element's sites are numbered in the structure's order.", "The listed frequencies are harmonic, at Γ and transverse, with each degenerate set given once. Stability away from Γ wasn't calculated.", "The remaining notes are on the crystal's structure and ground state.", "The gap in r²SCAN+rVV10 is typically 20 to 30% too narrow, by our tests."], "values": {"static_permittivity": 12.4, "electronic_permittivity": 4.4, "ionic_permittivity": 8.01, "refractive_index": 2.1, "principal_refractive_indices": [2.098, 2.098, 2.099], "birefringence": 0.001, "reflectance_below_the_gap": 0.126, "electronic_polarisability_Å3_per_formula_unit": 48.3, "static_permittivity_tensor": [[12.4, 0, 0], [0, 12.4, 0], [0, 0, 12.4]], "electronic_permittivity_tensor": [[4.4, 0, 0], [0, 4.4, 0], [0, 0, 4.4]], "born_charges_e": [{"site": "Ba1", "mean": 2.56, "tensor": [[2.57, 0, 0.08], [0, 2.54, 0], [0.08, 0, 2.58]]}, {"site": "Ba2", "mean": 2.56, "tensor": [[2.55, 0, -0.04], [0, 2.56, 0], [-0.04, 0, 2.58]]}, {"site": "Ba3", "mean": 2.58, "tensor": [[2.59, 0, 0], [0, 2.6, 0], [0, 0, 2.54]]}, {"site": "Sr", "mean": 2.36, "tensor": [[2.35, 0, 0], [0, 2.35, 0], [0, 0, 2.39]]}, {"site": "S1", "mean": -2.53, "tensor": [[-2.48, 0, -0.06], [0, -2.58, 0], [-0.06, 0, -2.52]]}, {"site": "S2", "mean": -2.54, "tensor": [[-2.56, -0.05, 0.03], [-0.03, -2.51, -0.05], [0.03, -0.05, -2.54]]}], "infrared_active_frequencies_cm-1": [77, 79, 80, 88, 95, 98, 121, 121, 143, 151, 152, 153, 180, 181, 183, 184, 209, 210], "permittivity_that_each_adds": [0.02, 0.0, 0.01, 0.03, 0.0, 0.0, 0.07, 0.07, 0.08, 2.12, 2.18, 2.27, 0.28, 0.27, 0.32, 0.25, 0.04, 0.0], "other_optical_frequencies_cm-1": [78, 83, 86, 90, 111, 112, 154, 159, 181, 181, 183, 188, 199, 210, 236], "highest_polar_longitudinal_frequency_cm-1": 265}, "structure": {"cell": {"a": 7.757, "b": 13.432, "c": 7.753, "beta": 109.51}, "sites": [["Ba", "2a", 0, 0, 0], ["Ba", "4g", 0, 0.3328, 0], ["Ba", "4h", 0, 0.1666, 0.5], ["Sr", "2d", 0, 0.5, 0.5], ["S", "4i", 0.2572, 0, 0.7452], ["S", "8j", 0.2439, 0.3378, 0.7451]], "relaxed_in": "r²SCAN+rVV10", "starting_structure": "a calculated one from the Alexandria database"}, "ground_state": {"method": "r²SCAN+rVV10", "program": "dft", "energy_above_hull_meV_per_atom": 10, "magnetic_order": "none"}, "notes_on_the_results": {"notes": ["Of the 8.01 that the ions add to the mean permittivity, 2.27 comes from the vibration at 153 cm⁻¹ (kinetic energy 79% S and 11% Sr), 2.18 from that at 152 cm⁻¹ (79% S and 12% Sr) and 2.12 from that at 151 cm⁻¹ (79% S and 14% Sr). The polar vibrations' mean frequency, weighted by what each adds and taken over inverse squares, is 155 cm⁻¹.", "The lowest optical vibration's kinetic energy is 92% Ba, and the highest one's 100% S.", "The structure's symmetry forbids piezoelectricity."]}, "run_times": {"this_property": ["r²SCAN+rVV10 finite-difference Γ-point phonons with their ground state (12 atoms, 36 k-points): 77 s on 16 vCPUs (AMD EPYC).", "r²SCAN DFPT permittivity and Born charges with their ground state (12 atoms, 36 k-points, further k-points of its own for the field's response): 22 s on 16 vCPUs (AMD EPYC).", "Together these used 26 vCPU-minutes."]}}